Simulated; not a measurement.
{"formula": "ZrTaNb14", "space_group": "Cmmm", "property": "orbital make-up of the electronic states", "method": {"name": "r²SCAN, with Löwdin's projections of the states", "program": "our DFT code", "known_error": "In our tests on 61 crystals, our DFT code and VASP agreed within 0.05 eV on a centre and 1 point on a share nine times in ten, but another choice of orbitals often changes a share by 10 to 60% of itself, and typically moves a centre by 0.1 eV, or by 0.3 for an early metal's d and 0.7 for a metal's p."}, "notes": ["Our DFT code projects the states on free atoms' orbitals, made orthogonal by Löwdin's method, and our own script averages over energy, so counts and shares are approximate.", "A shell's centre is the mean energy of the middle 80% of its filled states, over all its element's atoms, and its marks are the means around their 10% and 90% points. Its count includes its share of the bonds, so a formally empty shell has one too.", "Energies are from the Fermi level, and states are counted down to −17 eV. A shell may have gaps between its marks, so its centre is a mean and needn't be a level. Weight in a distant band can pull a mark far out, and the centre too.", "Densities of states are of both spins, and are converged to about 5%, except beside narrow peaks and in dips. Those at the Fermi level are averaged over about 0.1 eV, so beside a steep edge they take in its tail.", "The rest of the states lies in shells that aren't named, such as most elements' outer s, or in no orbital, as between the atoms. Most metals' empty p shells aren't projected on, so their neighbours' counts and shares take in part of that weight.", "These states are calculated without spin–orbit coupling, which would split Ta 5d."], "values": {"filled_shells": {"Zr 4d": {"electrons_per_atom": 3.1, "centre_eV": -1.6, "lower_mark_eV": -3.3, "upper_mark_eV": -0.2}, "Ta 5d": {"electrons_per_atom": 3.9, "centre_eV": -1.6, "lower_mark_eV": -3.1, "upper_mark_eV": -0.3}, "Nb 4d": {"electrons_per_atom": 4.2, "centre_eV": -1.63, "lower_mark_eV": -3.2, "upper_mark_eV": -0.3}}, "states_at_the_fermi_level_per_eV_per_atom": 1.42, "mean_states_per_eV_per_atom_in_ranges_from_the_fermi_level": {"−1.5 to 0 eV": 1.54, "−0.3 to 0 eV": 1.71, "0 to 0.3 eV": 1.19, "0 to 1.5 eV": 0.68}, "shares_at_the_fermi_level_percent": {"Nb 4d": 74, "Zr 4d": 6, "Ta 5d": 5, "the rest": 15}, "states_at_the_fermi_level_per_eV_per_atom_of_its_element": {"Zr 4d": 1.3, "Ta 5d": 1.14, "Nb 4d": 1.21}}, "structure": {"cell": {"a": 6.643, "b": 9.46, "c": 9.308}, "sites": [["Zr", "2a", 0, 0, 0], ["Ta", "2b", 0.5, 0, 0], ["Nb", "2c", 0.5, 0, 0.5], ["Nb", "2d", 0, 0, 0.5], ["Nb", "4e", 0.25, 0.25, 0], ["Nb", "4f", 0.25, 0.25, 0.5], ["Nb", "8n", 0, 0.2503, 0.248], ["Nb", "8o", 0.2532, 0, 0.2589]], "relaxed_in": "r²SCAN", "starting_structure": "a calculated one from the Alexandria database"}, "ground_state": {"method": "r²SCAN", "program": "our DFT code", "energy_above_hull_meV_per_atom": 26, "magnetic_order": "none"}, "notes_on_the_results": {"notes": ["Within 1.5 eV of the Fermi level the density of states, per eV and atom and averaged over about 0.1 eV, is highest (2.03) at −1.45 eV. It stays above half of that from −1.73 to +0.33 eV, which reaches beyond those 1.5 eV. Within 1.5 eV of the Fermi level it is lowest (0.38) at +1.05 eV."]}, "run_times": {"this_property": ["Our DFT code, r²SCAN single point with density of states (16 atoms, 196 k-points, 1,008-point k-mesh for the density of states): 30 s on 16 vCPUs (AMD EPYC)."]}}